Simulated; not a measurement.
{"formula": "KPu2F6", "space_group": "I4/mmm", "property": "magnetic ground state among collinear orders", "method": {"name": "r²SCAN+U (U = 1 eV on Pu)", "program": "dft", "known_error": "Our tests don't give its error for the magnetic order of a compound of Np or Pu, and it can choose the wrong order, or give one to a crystal that really has none."}, "notes": ["The moments are spins alone, and a site's is that within a sphere whose radius is about 0.4 of its atom's shortest bond.", "The values with spin–orbit coupling rest on a further run, with no atom moved and the spins started along c. All the others leave it out. A small change in an actinide's spin doesn't show that the coupling matters little.", "The polarisation is averaged over about 0.1 eV.", "The moments on plutonium are the spins alone, without the orbital moment, which opposes the spin and is usually as large or larger. The real moments on plutonium, and their order, may be quite different, and in many such metals they vanish. With five 5f electrons plutonium's real moment is about 1 μB at most, and with six it is zero, so a larger spin here doesn't mean a larger real moment."], "caution": "Some of these results are doubtful; see the notes after them.", "structure": {"cell": {"a": 4.092, "c": 18.151}, "sites": [["K", "2a", 0, 0, 0], ["Pu", "4e", 0, 0, 0.3358], ["F", "4d", 0, 0.5, 0.25], ["F", "8g", 0, 0.5, 0.0959]], "relaxed_in": "r²SCAN+U (U = 1 eV on Pu)", "starting_structure": "a calculated one from the Alexandria database"}, "values": {"magnetic_order": "ferromagnetic", "kind_of_order_is_decided_in_this_method": false, "net_moment_μB_per_formula_unit": 11.0, "magnetisation_T": 0.84, "site_moments_μB": {"Pu": 4.83}, "spin_polarisation_at_fermi_level_percent": 100, "whole_band_gap_of_the_insulating_spin_eV": 7.0, "with_spin_orbit": {"sizes_of_spin_moments_μB": {"Pu": 4.67}, "net_spin_moment_μB_per_formula_unit": 10.73}, "without_it_on_the_same_k_points": {"sizes_of_spin_moments_μB": {"Pu": 4.83}, "net_spin_moment_μB_per_formula_unit": 11.0}, "list_of_orders": [{"order": "spins opposed in none of the Pu–Pu pairs at 4.06 Å, none at 4.13 Å, all at 4.25 Å and none at 5.96 Å", "energy_meV_per_magnetic_atom": -0.4}, {"order": "spins opposed in none of the Pu–Pu pairs at 4.06 Å, none at 4.13 Å, none at 4.25 Å and all at 5.96 Å", "energy_meV_per_magnetic_atom": 0.0}, {"order": "parallel spins", "energy_meV_per_magnetic_atom": 0}, {"order": "spins opposed in none of the Pu–Pu pairs at 4.06 Å, none at 4.13 Å, all at 4.25 Å and all at 5.96 Å", "energy_meV_per_magnetic_atom": 0.0}, {"order": "spins opposed in all of the Pu–Pu pairs at 4.06 Å, none at 4.13 Å, half at 4.25 Å and none at 5.96 Å", "energy_meV_per_magnetic_atom": 14.2}]}, "ground_state": {"method": "r²SCAN+U", "program": "dft", "energy_above_hull_meV_per_atom": 22}, "notes_on_the_results": {"notes": ["By their coarse meshes of k-points, the list's energies can be several meV off.", "The lowest calculated mixture of competing phases rests on the fitted energy of Pu, with which that metal's compounds can be off by 1 eV for each of its atoms. Alloys and other metal-rich compounds of Pu are left out in r²SCAN+U, and one of them might lower the mixture.", "The magnetic order is undecided, since the lowest states are too close to rank with confidence. One of them has opposed spins and no net moment, and the values are for another.", "This is the lowest state found from 11 collinear starts. The list's distances and energies, per Pu, are from rougher runs with fewer k-points, on the structure relaxed from parallel spins. With the two compared states relaxed and with the full k-points, the best other state lies within 0.1 meV per Pu of it. The list leaves out further states, from +0.7 up.", "An order of the f orbitals strains the crystal by up to 0.8% and shifts atoms by up to 0.02 Å, which is averaged out in the structure that is given. Before that averaging, Pu has 8 F at 2.39 to 2.60 Å.", "The electrons with a U may settle in several states, and this is the lowest that a search found in this cell. The orbitals with a U have less symmetry than the starting structure, and the atoms were free to follow. A run that starts from free atoms' orbitals, with high parallel spins, ends instead in another metallic state. That lies 23 meV per atom above the lowest state that a search of the orbitals finds, with both on a starting guess that a learned potential had relaxed and DFT hadn't.", "It is a half-metal, with its gap in the minority spin.", "The crystal comes out as a metal with its U, which suits insulators: a U favours moments, and an order of charges or orbitals that would open a gap can be missed."]}}